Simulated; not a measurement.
{"formula": "NiRhPdPt", "space_group": "I-4m2", "property": "plasma frequency and Fermi velocity", "method": {"name": "r²SCAN", "program": "The DFT code and BoltzTraP2 26.3.1", "known_error": "In our tests on 28 metals, its plasma frequencies missed the measured ones by 13% in the median and were mostly too high, most of all in the magnets Fe and FeSn, at 1.7 and 2.6 times the measured."}, "notes": ["BoltzTraP2 interpolated the bands from 2041 irreducible k-points. The sums over the Fermi surface are at 300 K, without spin–orbit coupling. The plasma frequency is Drude's, unscreened. All electrons are taken to have one mean free path λ, which isn't calculated. Correlations that make electrons heavier are left out.", "These are the figures of the magnetic order that is given, and can change much with that order.", "The remaining notes are on the crystal's structure and ground state.", "The magnetic orders were compared without spin–orbit coupling, which is strong on Rh, and can change which is lowest.", "r²SCAN can give a metal moments that are too large, or that the real one lacks, and can choose the wrong order."], "structure": {"cell": {"a": 3.807, "c": 7.65}, "sites": [["Ni", "2a", 0, 0, 0], ["Rh", "2b", 0, 0, 0.5], ["Pd", "2c", 0, 0.5, 0.25], ["Pt", "2d", 0, 0.5, 0.75]], "relaxed_in": "r²SCAN", "starting_structure": "a calculated one from the Alexandria database"}, "values": {"plasma_frequency_eV": 5.08, "rms_fermi_velocity_1e5_m_per_s": 3.85, "resistivity_times_mean_free_path_1e-16_ohm_m2": 8.57, "lowest_plasma_frequency_eV": 4.16, "highest_plasma_frequency_eV": 5.49, "resistivity_times_mean_free_path_along_best_axis_1e-16_ohm_m2": 7.54, "resistivity_times_mean_free_path_along_worst_axis_1e-16_ohm_m2": 11.8, "spin_polarisation_of_current_percent": -12}, "ground_state": {"method": "r²SCAN", "program": "dft", "energy_above_hull_meV_per_atom": 62, "magnetic_order": "ferromagnetic"}, "notes_on_the_results": {"notes": ["The plasma frequency is 5.49 eV in the ab plane and 4.16 along c, with a root mean square of 5.08.", "The resistivity times λ is 7.54 × 10⁻¹⁶ Ω m² in the ab plane and 11.8 along c, with a harmonic mean of 8.57.", "The mean plasma frequency is 3.37 eV for the majority spin and 3.81 eV for the minority spin, which add in squares. In these sums the two spins have 0.19 and 0.73 states per eV and atom, with root-mean-square velocities of 5.60 and 3.25 × 10⁵ m/s. With one relaxation time, the current's spin polarisation is 12%, in favour of the minority spin."]}, "run_times": {"this_property": ["r²SCAN single point with band energies, 10 runs (4 atoms, 3,888 k-points, spin-polarised): from 12 s (bands at 426 k-points) to 35 s (bands at 320 k-points) on 16 vCPUs (AMD EPYC), summing to 3.6 min.", "BoltzTraP2, band interpolation and Boltzmann transport, 4 runs (4 atoms): from 16 s (13 bands, 163 irreducible k-points) to 57 s (14 bands, 2,041 irreducible k-points) on 4 vCPUs (AMD EPYC), summing to 2.1 min.", "Together these used 66 vCPU-minutes."]}}